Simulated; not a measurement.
{"formula": "Na2Ga2SiS6", "space_group": "Fdd2", "property": "relaxed structure and formation energy", "method": {"name": "r²SCAN", "program": "dft", "known_error": "On compounds other than oxides and halides in our tests, it missed measured formation enthalpies by 0.06 eV per atom and volumes by 1.6% on average. Its competing phases and elements may have used any of our builds. Put on one zero, their energies agreed within 0.13 meV per atom in nine of ten, but about one magnetic run in fifty ended in another state."}, "notes": ["A learned potential took the relaxation's first steps, and DFT finished it. No distortion of lower symmetry was looked for, except any that an order of spins or orbitals brings, so the crystal may be unstable against one.", "The hull is built from a list of measured and predicted phases of these elements, in the same method. Most of those were relaxed by a learned potential and then loosely by DFT, which in a few left the potential's cell as it was.", "A label such as S1 counts that element's sites, in the structure's order.", "Our list of phases has no other structure of this formula, so none was compared.", "The gap in r²SCAN is typically 20 to 30% too narrow, by our tests."], "structure": {"cell": {"a": 12.517, "b": 22.257, "c": 7.327}, "sites": [["Na", "16b", 0.0839, 0.209, 0], ["Ga", "16b", 0.1052, 0.1183, 0.5372], ["Si", "8a", 0, 0, 0.2518], ["S", "16b", 0.0514, 0.4278, 0.584], ["S", "16b", 0.0692, 0.3594, 0.0683], ["S", "16b", 0.1161, 0.2739, 0.6671]], "relaxed_in": "r²SCAN", "before_relaxation": {"source": "a guess, made by putting other elements into another crystal's structure, and relaxing or resizing it with learned potentials", "space_group": "Fdd2", "cell": {"a": 12.512, "b": 22.264, "c": 7.332}, "sites": [["Na", "16b", 0.0857, 0.2115, 0], ["Ga", "16b", 0.1042, 0.1186, 0.5355], ["Si", "8a", 0, 0, 0.2497], ["S", "16b", 0.0517, 0.4278, 0.5827], ["S", "16b", 0.0703, 0.3593, 0.0668], ["S", "16b", 0.1161, 0.2743, 0.6645]]}}, "values": {"formation_energy_eV_per_atom": -1.067, "energy_above_hull_meV_per_atom": 0, "cohesive_energy_eV_per_atom": 3.81, "band_gap_eV": 3.4, "gap_is_direct": true, "least_direct_gap_eV": 3.4, "density_g_per_cm3": 2.64, "volume_Å3_per_atom": 23.19, "magnetic_order": "none", "dimensions_of_bonding": 3, "is_polar": true, "nearest_neighbours_Å": {"Si–S": 2.12, "Ga–S": 2.25, "Na–S": 2.81}, "neighbours": {"Na": "6 S (4 at 2.81 to 2.92 and 2 at 3.39 to 3.54 Å) [1 more S at 4.00 Å]", "Ga": "4 S (1 at 2.25, 1 at 2.28 and 2 at 2.31 Å) [GaS₄ tetrahedron, angles 101 to 115°]", "Si": "4 S (2 at 2.12 and 2 at 2.14 Å) [SiS₄ tetrahedron]", "S1": "1 Si at 2.12 Å, 1 Ga at 2.31 Å (Si–S–Ga 102°) and 2 Na at 2.92 and 3.54 Å", "S2": "2 Ga at 2.25 and 2.28 Å (107° apart) and 2 Na at 2.86 and 3.39 Å", "S3": "1 Si at 2.14 Å, 1 Ga at 2.31 Å (Si–S–Ga 109°) and 2 Na at 2.81 and 2.86 Å"}, "shortest_distances_of_other_pairs_Å": {"Ga–Si": 3.46, "Ga–Ga": 3.64, "Na–Ga": 3.95}, "lowest_mixture_of_other_formulas": [{"formula": "NaGa3S5", "space_group": "R32", "share_of_atoms": 0.409, "formation_energy_eV_per_atom": -0.973, "structure_is_by_analogy": true}, {"formula": "Na2Si2S5", "space_group": "Cmcm", "share_of_atoms": 0.409, "formation_energy_eV_per_atom": -1.066, "structure_is_from": "the Materials Project"}, {"formula": "NaGaS2", "space_group": "I-42d", "share_of_atoms": 0.182, "formation_energy_eV_per_atom": -1.134, "structure_is_by_analogy": true}], "energy_above_that_mixture_meV_per_atom": -27}, "measured": ["Measured: band gap 3.93 eV (orthorhombic).", "Measured: density 2.662 g/cm³ (orthorhombic, calculated from X-ray cell)."], "notes_on_the_results": {"notes": ["Through its 6 S, Na shares edges with 2 Ga, and corners with 6 Na (Na–S–Na 107 to 144°), 4 Ga and 4 Si. Through its 4 S, Ga shares edges with 2 Na, and corners with 4 Na, 2 Ga (Ga–S–Ga 107°) and 2 Si. Through its 4 S, Si shares corners with 8 Na and 4 Ga.", "The formation energy is relative to bcc Na, α-Ga, diamond Si and orthorhombic S₈.", "The relaxed crystal is itself among the listed phases, one built by analogy with a form of Na₂Ga₂GeS₆.", "No moments survive from a start with parallel spins.", "The band gap is direct, at Γ."]}, "run_times": {"relaxation_and_ground_state": ["The learned potential PET-MAD, first guess at the structure, which DFT may not use (22 atoms): 13 s on 4 vCPUs (AMD EPYC).", "r²SCAN single point, 2 runs (22 atoms): 18 s (75 k-points) and 26 s (20 k-points, spin-polarised) on 4 vCPUs (AMD EPYC).", "r²SCAN relaxation (22 atoms, 20 k-points, 5 steps): 12 s on 16 vCPUs (Intel Xeon).", "r²SCAN single point with band energies (22 atoms, 20 k-points, bands at 27 k-points): 19 s on 16 vCPUs (Intel Xeon).", "r²SCAN single point with band energies (22 atoms, 20 k-points, bands at 4 k-points): 27 s on 4 vCPUs (Intel Xeon).", "Together these used 14 vCPU-minutes."]}}